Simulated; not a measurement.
{"formula": "Sc5Bi", "space_group": "Cmmm", "property": "plasma frequency and Fermi velocity", "method": {"name": "r²SCAN", "program": "The DFT code and BoltzTraP2 26.3.1", "known_error": "In our tests on 28 metals, its plasma frequencies missed the measured ones by 13% in the median and were mostly too high, most of all in the magnets Fe and FeSn, at 1.7 and 2.6 times the measured."}, "notes": ["BoltzTraP2 interpolated the bands from 616 irreducible k-points. The sums over the Fermi surface are at 300 K, without spin–orbit coupling. The plasma frequency is Drude's, unscreened. All electrons are taken to have one mean free path λ, which isn't calculated. Correlations that make electrons heavier are left out.", "These are the figures of the magnetic order that is given, and can change much with that order.", "The remaining notes are on the crystal's structure and ground state.", "r²SCAN can give a metal moments that are too large, or that the real one lacks, and can choose the wrong order."], "structure": {"cell": {"a": 4.495, "b": 14.646, "c": 4.439}, "sites": [["Sc", "2a", 0, 0, 0], ["Sc", "4i", 0, 0.3306, 0], ["Sc", "4j", 0, 0.1673, 0.5], ["Bi", "2c", 0.5, 0, 0.5]], "relaxed_in": "r²SCAN", "starting_structure": "a calculated one from the Alexandria database"}, "values": {"plasma_frequency_eV": 2.18, "rms_fermi_velocity_1e5_m_per_s": 2.25, "resistivity_times_mean_free_path_1e-16_ohm_m2": 25.2, "lowest_plasma_frequency_eV": 2.04, "highest_plasma_frequency_eV": 2.3, "resistivity_times_mean_free_path_along_best_axis_1e-16_ohm_m2": 23.0, "resistivity_times_mean_free_path_along_worst_axis_1e-16_ohm_m2": 27.5, "spin_polarisation_of_current_percent": -5}, "ground_state": {"method": "r²SCAN", "program": "dft", "energy_above_hull_meV_per_atom": 76, "magnetic_order": "ferromagnetic"}, "notes_on_the_results": {"notes": ["The plasma frequency is 2.30 eV along a, 2.20 along c and 2.04 along b, with a root mean square of 2.18.", "The resistivity times λ is 23.0 × 10⁻¹⁶ Ω m² along a, 25.6 along c and 27.5 along b, with a harmonic mean of 25.2.", "The mean plasma frequency is 1.51 eV for the majority spin and 1.58 eV for the minority spin, which add in squares. In these sums the two spins have 0.56 and 0.31 states per eV and atom, with root-mean-square velocities of 1.94 and 2.72 × 10⁵ m/s. With one relaxation time, the current's spin polarisation is 5%, in favour of the minority spin."]}, "run_times": {"this_property": ["r²SCAN single point with band energies, 5 runs (6 atoms, 648 k-points, spin-polarised): from 18 s (bands at 102 k-points) to 29 s (bands at 320 k-points) on 16 vCPUs (AMD EPYC), summing to 2.0 min.", "BoltzTraP2, band interpolation and Boltzmann transport, 3 runs (6 atoms): from 7 s (14 bands, 102 irreducible k-points) to 9 s (13 bands, 616 irreducible k-points) on 4 vCPUs (AMD EPYC), summing to 23 s.", "Together these used 33 vCPU-minutes."]}}